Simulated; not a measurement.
{"formula": "Rh5AuGa4", "space_group": "P4/mmm", "property": "orbital make-up of the electronic states", "method": {"name": "r²SCAN, with Löwdin's projections of the states", "program": "our DFT code", "known_error": "In our tests on 61 crystals, our DFT code and VASP agreed within 0.05 eV on a centre and 1 point on a share nine times in ten, but another choice of orbitals often changes a share by 10 to 60% of itself, and typically moves a centre by 0.1 eV, or by 0.3 for an early metal's d and 0.7 for a metal's p."}, "notes": ["Our DFT code projects the states on free atoms' orbitals, made orthogonal by Löwdin's method, and our own script averages over energy, so counts and shares are approximate.", "A shell's centre is the mean energy of the middle 80% of its filled states, over all its element's atoms, and its marks are the means around their 10% and 90% points. Its count includes its share of the bonds, so a formally empty shell has one too.", "Energies are from the Fermi level, and states are counted down to −12 eV, or −17 for Ga 4s and Ga 4p. A shell may have gaps between its marks, so its centre is a mean and needn't be a level. Weight in a distant band can pull a mark far out, and the centre too.", "Densities of states are of both spins, and are converged to about 5%, except beside narrow peaks and in dips. Those at the Fermi level are averaged over about 0.1 eV, so beside a steep edge they take in its tail.", "The rest of the states lies in shells that aren't named, such as most elements' outer s, or in no orbital, as between the atoms. Most metals' empty p shells aren't projected on, so their neighbours' counts and shares take in part of that weight.", "These states are calculated without spin–orbit coupling, which would split Au 5d."], "structure": {"cell": {"a": 2.993, "c": 15.613}, "sites": [["Rh", "1a", 0, 0, 0], ["Rh", "2g", 0, 0, 0.1901], ["Rh", "2g", 0, 0, 0.3784], ["Au", "1d", 0.5, 0.5, 0.5], ["Ga", "2h", 0.5, 0.5, 0.0974], ["Ga", "2h", 0.5, 0.5, 0.293]], "relaxed_in": "r²SCAN", "starting_structure": "a calculated one from the Open Quantum Materials Database"}, "values": {"filled_shells": {"Rh 4d": {"electrons_per_atom": 8.4, "centre_eV": -2.73, "lower_mark_eV": -5.3, "upper_mark_eV": -0.9}, "Au 5d": {"electrons_per_atom": 9.7, "centre_eV": -4.0, "lower_mark_eV": -5.5, "upper_mark_eV": -1.5}, "Ga 4s": {"electrons_per_atom": 1.0, "centre_eV": -7.95, "lower_mark_eV": -10.0, "upper_mark_eV": -4.6}, "Ga 4p": {"electrons_per_atom": 2.0, "centre_eV": -4.6, "lower_mark_eV": -8.5, "upper_mark_eV": -1.6}}, "states_at_the_fermi_level_per_eV_per_atom": 0.29, "mean_states_per_eV_per_atom_in_ranges_from_the_fermi_level": {"−1.5 to 0 eV": 0.73, "−0.3 to 0 eV": 0.36, "0 to 0.3 eV": 0.26, "0 to 1.5 eV": 0.39}, "shares_at_the_fermi_level_percent": {"Rh 4d": 75, "Ga 4p": 11, "Au 5d": 6, "Ga 4s": 2, "the rest": 6}, "states_at_the_fermi_level_per_eV_per_atom_of_its_element": {"Rh 4d": 0.44, "Au 5d": 0.18, "Ga 4s": 0.012, "Ga 4p": 0.083}}, "ground_state": {"method": "r²SCAN", "program": "our DFT code", "energy_above_hull_meV_per_atom": 0, "magnetic_order": "none"}, "repeats": [{"of": "the analysis of the shells", "report": ["Our own script projected VASP's r²SCAN states of our DFT code's structure on free atoms' orbitals, made orthogonal by Löwdin's method, so counts and shares are approximate.", "Filled states per atom, of the shells that this analysis covers, with their centre, and in brackets their mean energies around the 10% and the 90% mark: Rh 4d, 8.4 electrons at −2.73 eV (−5.34 to −0.90); Au 5d, 9.7 electrons at −4.02 eV (−5.52 to −1.52); Ga 4s, 1.0 electrons at −7.96 eV (−10.04 to −4.61); Ga 4p, 2.0 electrons at −4.62 eV (−8.49 to −1.61).", "Energies are from the Fermi level, and states are counted down to −12 eV, or −17 for Ga 4s and Ga 4p. A shell may have gaps between its marks, and a little weight in a distant band can pull either one far out."]}, {"of": "the analysis of the Fermi level", "report": ["Our own script projected VASP's r²SCAN states of our DFT code's structure on free atoms' orbitals, made orthogonal by Löwdin's method, so counts and shares are approximate.", "States at the Fermi level, per eV and per atom of each element: Rh 4d 0.448, Au 5d 0.177, Ga 4s 0.013 and Ga 4p 0.085. So the states there are 75% Rh 4d, 6% Au 5d, 2% Ga 4s, 11% Ga 4p and 6% in other orbitals.", "All the states, of both spins, per eV and atom: 0.300 at the Fermi level. Below it they average 0.359 over 0.3 eV and 0.733 over 1.5 eV, and above it 0.261 and 0.390.", "Within 1.5 eV of the Fermi level, and averaged over about 0.1 eV, that density is highest (1.07) at −1.25 eV. It is lowest (0.26) at +0.10 eV."]}], "notes_on_the_results": {"notes": ["Within 1.5 eV of the Fermi level the density of states, per eV and atom and averaged over about 0.1 eV, is highest (1.07) at −1.25 eV. Within 1.5 eV of the Fermi level it is lowest (0.26) at +0.10 eV."]}, "run_times": {"this_property": ["Our DFT code, r²SCAN single point with density of states (10 atoms, 432 k-points, 2,420-point k-mesh for the density of states): 18 s on 16 vCPUs (AMD EPYC)."]}}